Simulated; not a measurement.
{"formula": "NiPO4", "space_group": "C2", "property": "plasma frequency and Fermi velocity", "method": {"name": "r²SCAN+U (U = 2.4 eV on Ni)", "program": "The DFT code and BoltzTraP2 26.3.1", "known_error": "In our tests on 28 metals, its plasma frequencies missed the measured ones by 13% in the median and were mostly too high, most of all in the magnets Fe and FeSn, at 1.7 and 2.6 times the measured."}, "notes": ["BoltzTraP2 interpolated the bands from 1963 irreducible k-points. The sums over the Fermi surface are at 300 K, without spin–orbit coupling. The plasma frequency is Drude's, unscreened. All electrons are taken to have one mean free path λ, which isn't calculated. Correlations that make electrons heavier are left out.", "These figures depend on the U, and this method can leave a real Mott insulator metallic.", "These are the figures of the magnetic order that is given, and can change much with that order.", "The remaining notes are on the crystal's structure and ground state.", "r²SCAN+U can choose the wrong magnetic order, or give one to a crystal that really has none."], "caution": "Some of these results are doubtful; see the notes after them.", "structure": {"cell": {"a": 7.059, "b": 5.557, "c": 5.003, "beta": 130.75}, "sites": [["Ni", "2a", 0, 0, 0], ["P", "2b", 0, 0.3134, 0.5], ["O", "4c", 0.1446, 0.1688, 0.8456], ["O", "4c", 0.2011, 0.4667, 0.5445]], "relaxed_in": "r²SCAN+U (U = 2.4 eV on Ni)", "starting_structure": "a calculated one from the Alexandria database"}, "values": {"plasma_frequency_eV": 0.79, "rms_fermi_velocity_1e5_m_per_s": 1.68, "resistivity_times_mean_free_path_1e-16_ohm_m2": 137, "lowest_plasma_frequency_eV": 0.47, "highest_plasma_frequency_eV": 0.94, "resistivity_times_mean_free_path_along_best_axis_1e-16_ohm_m2": 103, "resistivity_times_mean_free_path_along_worst_axis_1e-16_ohm_m2": 302, "spin_polarisation_of_current_percent": 100}, "ground_state": {"method": "r²SCAN+U", "program": "dft", "energy_above_hull_meV_per_atom": 234, "magnetic_order": "ferromagnetic", "kind_of_order_is_decided_in_this_method": false}, "notes_on_the_results": {"notes": ["The plasma frequency is 0.94 eV at 15° from a, 0.87 along b and 0.47 at 15° from the normal to the ab plane, with a root mean square of 0.79.", "The resistivity times λ is 103 × 10⁻¹⁶ Ω m² at 15° from a, 113 along b and 302 at 15° from the normal to the ab plane, with a harmonic mean of 137.", "The mean plasma frequency is 0.79 eV for the majority spin and 0.00 eV for the minority spin, which add in squares. In these sums the two spins have 0.10 and 0.00 states per eV and atom. With one relaxation time, the current's spin polarisation is 100%, in favour of the majority spin.", "In this method it has few carriers, whose number rests on a slight overlap of the bands, so these figures are only rough.", "The remaining notes are on the crystal's structure and ground state.", "Started from a learned potential's guess instead, DFT relaxes the crystal into another form, with space group I-4 and 14.66 Å³ per atom, which is 40 meV per atom lower.", "Another structure of this formula, one from the Materials Project in space group P2_1/m, lies 110 meV per atom below the crystal.", "The gap depends on the magnetic order: on the k-points of the final runs in r²SCAN+U, an order with opposed spins at +8.0 meV per Ni has a gap of about 0.5 eV, where the given order has none.", "The crystal comes out as a metal with its U, which suits insulators: a U favours moments, and an order of charges or orbitals that would open a gap can be missed."]}, "run_times": {"this_property": ["r²SCAN+U single point with band energies, 6 runs (6 atoms, 1,440 k-points, spin-polarised): from 30 s (bands at 320 k-points) to 73 s (bands at 981 k-points) on 16 vCPUs (Intel Xeon), summing to 4.5 min.", "BoltzTraP2, band interpolation and Boltzmann transport, 3 runs (6 atoms, 4 bands): from 5 s (275 irreducible k-points) to 17 s (1,963 irreducible k-points) on 4 vCPUs (AMD EPYC), summing to 29 s.", "Together these used 74 vCPU-minutes."]}}